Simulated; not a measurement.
{"formula": "Y2AuGe", "space_group": "P2_1/m", "property": "electric field gradients and quadrupole couplings", "method": {"name": "r²SCAN", "program": "dft", "known_error": "These runs use's own PAW data, which differ from the ground state's."}, "notes": ["The gradients are for atoms at rest. Vzz is the tensor's principal value of largest size. A coupling is the size of eQVzz/h, for the isotope's tabulated quadrupole moment Q (Stone, IAEA, INDC(NDS)-0833, 2021). A site's number counts its element's sites in the structure's order.", "Spin–orbit coupling is left out, which can move the gradients at and beside Au. In our tests it moved some heavy elements' by next to nothing, and Bi's in Bi₂Se₃ by over half."], "caution": "Some of these results are doubtful; see the notes after them.", "structure": {"cell": {"a": 5.841, "b": 4.294, "c": 8.077, "beta": 110.23}, "sites": [["Y", "2e", 0.2209, 0.25, 0.4279], ["Y", "2e", 0.2221, 0.25, 0.932], ["Au", "2e", 0.6717, 0.25, 0.7931], ["Ge", "2e", 0.669, 0.25, 0.2924]], "relaxed_in": "r²SCAN", "starting_structure": "a calculated one from the Alexandria database"}, "values": {"sites": {"Y1": {"Vzz_1e21_V_per_m2": -1.51, "asymmetry": 0.55}, "Y2": {"Vzz_1e21_V_per_m2": -1.43, "asymmetry": 0.35}, "Au": {"Vzz_1e21_V_per_m2": -14.8, "asymmetry": 0.85, "Vzz_axis": "towards a neighbouring Y", "isotope": "197Au", "quadrupole_coupling_size_MHz": 196, "highest_NQR_line_MHz": 109}, "Ge": {"Vzz_1e21_V_per_m2": -2.24, "asymmetry": 0.14, "isotope": "73Ge", "quadrupole_coupling_size_MHz": 10.6, "highest_NQR_line_MHz": 1.77}}}, "ground_state": {"method": "r²SCAN", "program": "dft", "energy_above_hull_meV_per_atom": 29, "magnetic_order": "none"}, "notes_on_the_results": {"notes": ["By Löwdin's projections in the DFT code, Au's d orbitals hold 9.54 electrons, and dxy + dx²−y² − (dxz + dyz)/2 − dz² is +0.02, with z along the axis of Vzz. These counts move charge from anions to cations, so they compare only between sites with like neighbours, and to about 0.03 electron. A positive imbalance makes Vzz more positive, but uneven p orbitals, which aren't counted, often outweigh it.", "The gradient at Au is less sure than the known error says. Those of linear gold(I) were 11 to 38% too small, and those of square-planar gold(III) up to 1.9 mm/s off, most of all where the measured one is near zero.", "At Y1, Y2 and Ge, a coarser mesh of k-points may change the gradient by up to a quarter, or by 0.04 × 10²¹ V/m² where it is small.", "Where the asymmetry is near 1, Vzz's sign and axis say little.", "The remaining notes are on the crystal's structure and ground state.", "The crystal lies 29 meV per atom above another structure of this formula, one from OQMD in space group Amm2."]}, "run_times": {"this_property": ["r²SCAN single point with electric field gradients (8 atoms, 2,156 k-points): 42 s on 16 vCPUs (Intel Xeon).", "r²SCAN single point with electric field gradients on a coarser k-mesh as a check (8 atoms, 972 k-points): 70 s on 4 vCPUs (Intel Xeon).", "r²SCAN single point (8 atoms, 490 k-points): 15 s on 16 vCPUs (AMD EPYC).", "Together these used 20 vCPU-minutes."]}}